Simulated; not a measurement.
{"material": "amorphous SiO₂/largely crystalline HfO₂ with an oxide layer of 75% Nb and 25% Ac", "family": "dipole layers between amorphous silica and largely crystalline hafnia", "design": {"dopant": "Ac", "codopant": "Nb", "share": 75}, "added_cations_1e14_per_cm2": {"Ac": 1.81, "Nb": 5.44}, "method": "Learned potentials made this structure. NEP89 quenched the two films, and PET-MAD relaxed them, and then, with every mass set to 25 u, melted the middle of the stack at 5000 K, held it at 3200 K for 4.5 ps, cooled it to 1400 K in 9 ps and then to 100 K, and relaxed it. r²SCAN at 500 eV (PAW, Γ point, dipole correction) then relaxed it for up to 12 steps, towards 0.12 eV/Å. Atoms tagged 0 stayed where the potentials put them, and those tagged 2 moved as one body. The undoped stacks' and crystalline oxides' values were calculated beforehand in the DFT code, with the same PAW files. A threshold shift is the vacuum step of a blank, which is the same stack with a layer of HfO₂, less this stack's.", "check_against_measurements": "This method missed its check: for six elements, differences between mean shifts were 0.32 V off, where 0.25 was allowed and predicting no change gives 0.44. That supports a large change's direction, and not its size. The other quantities are unchecked. No measured shift was compared for Ac. No measured shift was compared for Nb.", "limits": "There is no silicon channel, gate metal or fixed charge, and the layer was put at the interface by hand. The potentials have no explicit long-range electrostatics. PET-MAD's energies favour large dipoles more than r²SCAN's do, so it probably exaggerates differences between layers. The slab's free faces can set its gap. The melt's height is fixed by an assumed volume for each oxide, which the added thickness mostly repeats.", "note": "This is one small glass. Its step scatters from glass to glass by 0.6 to 1.2 V, depending on the layer, so only the mean of many is a prediction. A state's shares are as the DFT code divides it among the atoms, and another division would give other shares.", "zero_of_the_shifts": "The blank only adds HfO₂ to HfO₂, which should shift nothing, yet its vacuum step lies 0.26 ± 0.05 V from that of the stack with no layer, for an unknown cause. So the zero of these shifts is unsure by about that much, and those from the blank were mostly more negative than the measured ones. This layer's mean shift is negative from the blank and positive from the stack with no layer, so the calculation doesn't show which way it moves a threshold.", "threshold_shift_of_all_cells_V": {"mean": -0.181, "standard_error": 0.074, "cells": 128, "mean_from_the_stack_with_no_layer": 0.084}, "r2SCAN": {"vacuum_step_hafnia_less_silica_eV": -0.533, "slab_gap_eV": 3.344, "highest_filled_state_shares": {"O": 0.95, "Si": 0.0, "Hf": 0.05, "Nb": 0.0, "Ac": 0.0}, "lowest_empty_state_shares": {"O": 0.34, "Si": 0.0, "Hf": 0.05, "Nb": 0.61, "Ac": 0.0}, "threshold_shift_V": -1.037, "largest_force_left_eV_per_angstrom": 0.118, "dopants": {"Ac": {"effective_coordination_number": 5.11, "oxygen_bond_angstrom": 2.505, "share_of_its_oxygens_on_Si": 0.0, "share_of_its_oxygens_on_Hf": 0.78}, "Nb": {"effective_coordination_number": 4.76, "oxygen_bond_angstrom": 1.922, "share_of_its_oxygens_on_Si": 0.16, "share_of_its_oxygens_on_Hf": 0.56}}, "Si_O_Si_bridges": 46, "oxygens_on_one_Si": 4, "O_O_bonds": 0}, "structure_from_the_learned_potentials": {"cell_angstrom": [10.5, 10.5, 30.0], "elements": "O Si Si O O Si Si O O Si O O O O O O Si Si O O O O O Si O O O O O Si O O Si Si Si O O O O O Si O Si O O Si O Si O O O O O O Si Si Si O Si O Si O O O O O Si Si Si O O O O O O O Hf O O Hf Hf O Hf O Hf O O Hf O O O Hf O O Hf O Hf O O Hf O O O O Hf O O O Hf Hf O O O Hf O Hf O Hf O O O Hf O Hf O Hf O O O Hf O O Hf O O Hf O Hf O O O Hf O O Nb Nb O O O Ac O O O O Nb O Nb O O Ac O O O O O O O Nb O Nb", "tags": "01110110100100100000110011110000010110001101001101000110001101001101100012212112121121211212222111121122221221122221211121122112121112212211212211111111111111111111111111", "positions_angstrom": [[3.617, 1.126, 7.463], [1.296, 9.923, 10.751], [7.841, 0.536, 12.03], [8.565, 0.972, 10.623], [2.63, 7.328, 5.637], [6.953, 5.508, 11.687], [3.544, 1.138, 11.332], [6.095, 4.151, 5.874], [7.156, 6.622, 12.846], [1.507, 3.139, 6.26], [9.418, 0.23, 6.091], [2.022, 8.64, 9.984], [2.141, 4.634, 6.02], [0.182, 6.115, 6.083], [6.058, 2.829, 10.234], [10.441, 2.784, 5.927], [6.279, 2.517, 6.064], [1.749, 6.162, 6.413], [7.219, 9.412, 6.942], [8.988, 1.961, 8.014], [2.28, 0.233, 11.833], [8.747, 0.259, 13.365], [2.459, 2.173, 5.363], [8.832, 9.543, 7.043], [6.212, 4.25, 12.405], [4.807, 8.09, 11.278], [8.734, 7.738, 10.825], [8.044, 3.369, 16.851], [9.32, 8.074, 6.647], [2.61, 7.685, 8.732], [4.846, 8.746, 6.404], [6.202, 2.205, 7.663], [6.778, 5.261, 6.864], [8.254, 6.94, 14.001], [9.443, 6.507, 7.019], [0.511, 0.587, 9.873], [6.82, 1.721, 12.463], [1.699, 2.822, 7.854], [9.465, 6.393, 8.65], [7.808, 2.2, 5.612], [10.049, 7.776, 11.826], [6.004, 6.042, 10.501], [3.26, 8.761, 6.18], [0.222, 6.463, 11.055], [5.09, 1.649, 5.347], [9.194, 1.832, 6.389], [2.957, 1.673, 9.95], [5.408, 9.388, 11.997], [9.324, 9.931, 8.542], [8.356, 5.137, 10.901], [3.969, 6.852, 9.046], [2.619, 8.9, 7.658], [6.53, 4.688, 8.364], [0.273, 9.196, 11.778], [5.8, 2.792, 11.831], [3.077, 2.262, 8.49], [6.088, 8.315, 7.31], [6.265, 6.781, 6.819], [9.29, 6.302, 10.226], [10.396, 10.161, 15.613], [3.602, 1.123, 5.833], [4.226, 2.385, 12.157], [8.343, 5.433, 6.52], [1.749, 6.509, 8.02], [6.995, 9.649, 11.87], [9.69, 7.387, 13.349], [5.746, 3.326, 8.741], [9.477, 0.852, 9.265], [5.232, 7.319, 9.942], [5.972, 8.356, 8.942], [3.092, 10.142, 5.33], [4.138, 3.494, 8.591], [2.563, 7.623, 14.835], [0.293, 7.987, 22.647], [0.342, 9.738, 24.601], [6.771, 7.956, 19.188], [1.707, 9.737, 23.126], [8.446, 5.566, 14.815], [6.29, 10.351, 18.676], [6.956, 2.73, 23.145], [0.078, 7.972, 20.599], [5.545, 0.985, 22.656], [7.859, 2.958, 19.017], [4.207, 9.851, 20.726], [9.548, 4.481, 24.237], [1.472, 9.61, 20.961], [8.4, 9.734, 24.667], [0.045, 4.524, 20.536], [1.451, 4.532, 19.151], [8.068, 4.48, 22.858], [6.016, 2.282, 18.299], [6.956, 6.231, 23.145], [3.143, 9.735, 24.661], [8.402, 6.234, 24.667], [1.707, 2.736, 23.124], [6.791, 9.798, 20.987], [5.261, 8.027, 20.558], [8.637, 1.0, 19.127], [2.892, 4.75, 14.908], [6.959, 9.732, 23.14], [3.814, 0.847, 18.63], [6.638, 4.689, 19.039], [5.586, 2.73, 24.617], [5.541, 4.48, 22.658], [1.706, 6.237, 23.126], [2.822, 7.987, 22.842], [1.23, 1.055, 19.158], [8.071, 7.982, 22.853], [9.546, 7.983, 24.236], [5.294, 4.435, 20.551], [6.678, 6.21, 21.047], [5.542, 7.976, 22.658], [8.401, 2.73, 24.67], [9.548, 0.984, 24.236], [5.587, 6.229, 24.617], [2.656, 9.724, 19.29], [0.291, 4.486, 22.645], [5.357, 0.999, 20.306], [9.292, 8.032, 18.924], [9.407, 6.254, 20.779], [0.343, 2.736, 24.602], [2.564, 2.734, 19.244], [4.121, 2.624, 20.62], [4.289, 4.484, 24.239], [5.586, 9.733, 24.608], [2.741, 6.216, 19.34], [1.459, 6.327, 20.988], [2.825, 0.984, 22.84], [9.407, 9.735, 20.699], [4.29, 7.983, 24.239], [4.191, 6.22, 20.776], [3.96, 4.507, 18.946], [10.343, 1.126, 20.573], [2.82, 4.489, 22.843], [0.342, 6.234, 24.603], [5.582, 0.787, 16.989], [0.296, 0.99, 22.645], [4.291, 0.983, 24.237], [3.797, 8.017, 19.064], [1.334, 2.768, 21.016], [8.073, 0.983, 22.85], [7.924, 6.28, 19.361], [3.144, 2.736, 24.653], [3.144, 6.237, 24.658], [0.059, 8.778, 17.314], [8.946, 4.943, 16.586], [1.734, 9.74, 17.328], [0.324, 4.767, 16.102], [8.71, 9.55, 17.241], [2.315, 1.112, 15.909], [9.248, 4.628, 18.744], [6.688, 2.696, 20.856], [4.775, 0.127, 11.177], [7.832, 8.301, 14.813], [4.318, 8.233, 15.085], [1.237, 7.932, 18.902], [7.972, 9.618, 19.287], [2.509, 2.884, 17.237], [7.182, 0.591, 15.777], [4.735, 4.273, 16.625], [4.561, 2.003, 15.801], [4.352, 9.707, 16.265], [0.172, 7.362, 16.249], [5.213, 6.79, 15.594], [2.811, 6.099, 17.216], [7.938, 6.297, 17.279], [4.942, 9.203, 13.538], [1.815, 5.935, 15.711], [9.328, 2.888, 20.576], [8.563, 10.03, 15.17]]}, "structure_after_r2SCAN": {"cell_angstrom": [10.5, 10.5, 30.0], "elements": "O Si Si O O Si Si O O Si O O O O O O Si Si O O O O O Si O O O O O Si O O Si Si Si O O O O O Si O Si O O Si O Si O O O O O O Si Si Si O Si O Si O O O O O Si Si Si O O O O O O O Hf O O Hf Hf O Hf O Hf O O Hf O O O Hf O O Hf O Hf O O Hf O O O O Hf O O O Hf Hf O O O Hf O Hf O Hf O O O Hf O Hf O Hf O O O Hf O O Hf O O Hf O Hf O O O Hf O O Nb Nb O O O Ac O O O O Nb O Nb O O Ac O O O O O O O Nb O Nb", "tags": "01110110100100100000110011110000010110001101001101000110001101001101100012212112121121211212222111121122221221122221211121122112121112212211212211111111111111111111111111", "positions_angstrom": [[3.617, 1.126, 7.463], [1.327, 9.944, 10.721], [7.888, 0.62, 12.001], [8.61, 1.057, 10.596], [2.63, 7.328, 5.637], [6.941, 5.571, 11.695], [3.58, 1.154, 11.294], [6.095, 4.151, 5.874], [7.124, 6.733, 12.808], [1.507, 3.139, 6.26], [9.418, 0.23, 6.091], [2.032, 8.634, 9.978], [2.141, 4.634, 6.02], [0.182, 6.115, 6.083], [6.062, 2.859, 10.233], [10.441, 2.784, 5.927], [6.279, 2.517, 6.064], [1.749, 6.162, 6.413], [7.219, 9.412, 6.942], [8.988, 1.961, 8.014], [2.338, 0.221, 11.787], [8.822, 0.395, 13.301], [2.459, 2.173, 5.363], [8.832, 9.543, 7.043], [6.208, 4.3, 12.395], [4.853, 8.154, 11.284], [8.737, 7.791, 10.774], [8.169, 3.726, 16.85], [9.32, 8.074, 6.647], [2.61, 7.685, 8.732], [4.846, 8.746, 6.404], [6.202, 2.205, 7.663], [6.778, 5.261, 6.864], [8.204, 7.134, 13.966], [9.443, 6.507, 7.019], [0.546, 0.595, 9.822], [6.84, 1.777, 12.442], [1.699, 2.822, 7.854], [9.465, 6.393, 8.65], [7.808, 2.2, 5.612], [10.039, 7.846, 11.792], [5.985, 6.057, 10.493], [3.26, 8.761, 6.18], [0.212, 6.51, 11.057], [5.09, 1.649, 5.347], [9.194, 1.832, 6.389], [2.934, 1.72, 9.955], [5.457, 9.501, 11.922], [9.324, 9.931, 8.542], [8.346, 5.192, 10.917], [3.969, 6.852, 9.046], [2.619, 8.9, 7.658], [6.53, 4.688, 8.364], [0.276, 9.252, 11.732], [5.81, 2.835, 11.83], [3.077, 2.262, 8.49], [6.088, 8.315, 7.31], [6.265, 6.781, 6.819], [9.288, 6.335, 10.228], [10.391, 10.455, 15.551], [3.602, 1.123, 5.833], [4.245, 2.388, 12.148], [8.343, 5.433, 6.52], [1.749, 6.509, 8.02], [7.048, 9.734, 11.798], [9.658, 7.497, 13.307], [5.746, 3.326, 8.741], [9.5, 0.861, 9.252], [5.222, 7.344, 9.956], [5.972, 8.356, 8.942], [3.092, 10.142, 5.33], [4.138, 3.494, 8.591], [2.572, 8.022, 14.76], [0.36, 8.483, 22.579], [0.408, 10.234, 24.534], [6.846, 8.421, 19.117], [1.774, 10.232, 23.059], [8.392, 5.794, 14.82], [6.356, 10.821, 18.623], [7.023, 3.226, 23.077], [0.151, 8.443, 20.543], [5.612, 1.48, 22.589], [7.922, 3.391, 18.963], [4.269, 10.332, 20.652], [9.615, 4.977, 24.169], [1.515, 10.147, 20.869], [8.467, 10.23, 24.599], [0.101, 4.982, 20.48], [1.515, 5.021, 19.109], [8.134, 4.976, 22.79], [6.078, 2.722, 18.209], [7.023, 6.727, 23.077], [3.21, 10.23, 24.593], [8.469, 6.73, 24.599], [1.774, 3.232, 23.056], [6.857, 10.278, 20.918], [5.332, 8.509, 20.486], [8.747, 1.446, 19.022], [2.947, 5.17, 14.815], [7.026, 10.228, 23.073], [3.867, 1.308, 18.538], [6.715, 5.143, 18.981], [5.653, 3.226, 24.55], [5.607, 4.975, 22.591], [1.773, 6.732, 23.059], [2.889, 8.483, 22.775], [1.29, 1.572, 19.012], [8.137, 8.478, 22.786], [9.613, 8.479, 24.169], [5.371, 4.928, 20.492], [6.745, 6.698, 20.972], [5.609, 8.471, 22.59], [8.468, 3.226, 24.602], [9.615, 1.479, 24.168], [5.654, 6.724, 24.55], [2.732, 10.197, 19.209], [0.358, 4.981, 22.577], [5.422, 1.477, 20.234], [9.37, 8.506, 18.878], [9.478, 6.727, 20.707], [0.41, 3.232, 24.534], [2.65, 3.241, 19.195], [4.205, 3.098, 20.55], [4.356, 4.98, 24.171], [5.652, 10.228, 24.54], [2.807, 6.698, 19.282], [1.53, 6.818, 20.934], [2.891, 1.48, 22.773], [9.457, 10.204, 20.649], [4.356, 8.479, 24.171], [4.26, 6.716, 20.724], [4.029, 5.002, 18.928], [10.446, 1.577, 20.485], [2.887, 4.984, 22.775], [0.409, 6.73, 24.535], [5.601, 1.191, 16.902], [0.362, 1.486, 22.577], [4.358, 1.479, 24.17], [3.878, 8.496, 18.991], [1.41, 3.235, 20.948], [8.14, 1.478, 22.782], [7.996, 6.741, 19.288], [3.211, 3.231, 24.586], [3.21, 6.733, 24.59], [0.109, 9.174, 17.261], [9.046, 5.315, 16.583], [1.759, 10.167, 17.274], [0.38, 5.142, 16.017], [8.705, 9.929, 17.181], [2.27, 1.627, 15.957], [9.318, 5.059, 18.716], [6.76, 3.16, 20.789], [4.82, 0.185, 11.016], [7.815, 8.528, 14.727], [4.311, 8.636, 15.055], [1.313, 8.382, 18.855], [8.04, 10.093, 19.226], [2.649, 3.453, 17.215], [7.155, 0.847, 15.634], [4.811, 4.701, 16.608], [4.596, 2.403, 15.739], [4.372, 10.113, 16.224], [0.212, 7.724, 16.248], [5.224, 7.21, 15.56], [2.84, 6.544, 17.159], [8.087, 6.743, 17.228], [4.954, 9.499, 13.453], [1.875, 6.322, 15.639], [9.406, 3.325, 20.527], [8.55, 10.256, 15.14]]}, "run_times": ["melt and quench of 2 cells with the learned potential PET-MAD, 64 runs (170 atoms): 3,037 to 6,193 s each on 4 vCPUs (AMD EPYC, Intel Xeon).", "r²SCAN relaxation, 128 runs (170 atoms): 350 to 2,711 s each on 16 vCPUs (AMD EPYC, Intel Xeon).", "HSE06 single point, 4 runs (170 atoms): 1,071 to 3,193 s each on 16 vCPUs (AMD EPYC, Intel Xeon)."]}